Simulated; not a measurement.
{"title": "CH₃* + H* → CH₄(g), at two neighbouring top atoms (Ga–CH₃ and Ga–H) on otherwise H-covered GaN(0001), strained by −3.0% in its plane", "sort": "recombinative desorption", "process": "epitaxy on GaN from the vapour, or its doping, pretreatment or contamination", "equation": "CH₃* + H* → CH₄(g)", "surface": "H-covered GaN(0001), strained by −3.0% in its plane: the face that ends in Ga. Three top atoms in four bear H, except at the reacting site. The site is two neighbouring top atoms (Ga and Ga), of which the first bears CH₃ and the second H. In the equation, * marks a group on the surface.", "series": [{"series": "recombinative desorption, as the strain changes (reaction: CH₃* + H* → CH₄(g); crystal: GaN; face: (0001); cover of the other sites: H; at two neighbouring top atoms (Ga–CH₃ and Ga–H), with one top atom in four uncovered)", "what_changes": "the strain", "here": "strained by −3.0% in its plane"}, {"series": "recombinative desorption, as the reaction changes (crystal: GaN; face: (0001); cover of the other sites: H; site: two neighbouring top atoms; strain: strained by −3.0% in its plane)", "what_changes": "the reaction", "here": "CH₃* + H* → CH₄(g), at two neighbouring top atoms (Ga–CH₃ and Ga–H), with one top atom in four uncovered"}], "method": {"slab": "The slab has 8 atomic layers, and was built, before its strain, at the bulk's r²SCAN+rVV10 lattice constants. Its lowest two layers are held, as is the underside's ending of H on three dangling bonds in four and BF₃ on the fourth. The top's reconstruction and cover were chosen, and weren't tested against others. For this record DFT relaxed all but the 45 held atoms of the slab's 129 (Ga₄₈B₃CH₂₀N₄₈F₉), in a periodic cell of 10.67 by 10.67 Å at 120° (0.99 nm²) that is 27.5 Å high.", "dft": "Plane-wave PAW DFT in our DFT code, with a cutoff of 570 eV (around which the plane waves fade out), a 2×2 mesh of k-points shifted from Γ by 0.5 and 0.5 of a step, Gaussian smearing of 0.02 eV and a dipole correction. Each gas is one molecule in a box, at the same cutoff. Structures were converged on r²SCAN+rVV10's own forces, to 0.03 eV/Å unless a doubt says otherwise, by our optimiser, in which a learned potential only chooses the next point. Each energy is then a single point with a search for lower electronic states, magnetic ones included. The values in HSE06-D3(BJ), rev-vdW-DF2 and RPBE are such single points on r²SCAN+rVV10's structures, and not those methods' own minima or saddles. RPBE has no dispersion term, so can put a state that dispersion binds, as it does a large adsorbed molecule, far too high.", "search": "Paths were searched with the potential PET-MAD (PET-MAD-S 1.6, learned from r²SCAN without spin), with D3(BJ) added. From 1 choice of reacting atoms it relaxed 97 poses with the bonds half made, tried to climb from 3 of them to saddles, and drove the bonds from 10 other starts, and found 10 paths, repeats included. 2 of the lowest paths were then tried in DFT. The record gives one that runs downhill from the gas if there is one, and otherwise the lowest, preferring those without side reactions. Each saddle has a negative curvature in DFT, and was followed down on both sides. A lower path, or another reaction altogether, may exist.", "zero_point_terms": "They are harmonic, from the vibrations of 12 atoms at and around the reacting bonds, with all the others held. Each is for r²SCAN+rVV10's own states, and needn't suit a method whose value is between others."}, "known_errors": ["This sort of step missed our check against measurements. Against 6 measured barriers to the desorption of H₂ from Si, Ge and diamond, and of HCl and HBr from Ge, with zero-point terms added and the lowest of our mechanisms for each, r²SCAN+rVV10 was off by 0.33 eV on average (15% of their mean size), and too high in 4. On the same structures the error was 0.34 eV (15%) in HSE06-D3(BJ), 0.43 eV (19%) in rev-vdW-DF2, 0.49 eV (21%) in RPBE. Of 8 differences over 0.3 eV between those cases, r²SCAN+rVV10 had the right sign in 8, and was off by 0.63 eV (39%) on average. Most of the references rest on desorption peaks with an assumed prefactor, and are uncertain by about 15%. The largest misses, on diamond, are each for one mechanism. ", "In 94 random steps of this kind, a second search with two to four times the tries found a path more than 0.1 eV lower, or one with no barrier, in 6, where barriers averaged 1.0 eV. Six slower ones hadn't ended, and neither search can find a mechanism that wasn't among its routes.", "On our structures, mostly of non-metals, VASP's single points repeated 133 of r²SCAN+rVV10's barriers to 0.008 eV on average (1% of their mean size), and 159 reaction energies to 0.012 eV (1%). A finer k-mesh moved such values by under 0.01 eV on average (under 1%), and by 0.17 eV at most.", "Energies are electronic ones, extrapolated to no smearing, with no zero-point, thermal or entropy terms and no spin–orbit coupling. They hold for this slab and coverage, and the slab's size wasn't varied for this case."], "reacting_bonds": {"site_and_mechanism": "the two groups join and leave", "bonds_to_form": ["C126–H125"], "bonds_to_break": ["Ga6–C126", "Ga3–H125"]}, "outcome": "One saddle was found on the path.", "values": [{"quantity": "barrier", "definition": "The energy of the saddle less that of the surface before the step.", "eV": {"r²SCAN+rVV10": 2.53, "HSE06-D3(BJ)": 2.62, "rev-vdW-DF2": 2.32, "RPBE": 2.35}, "agreement": "The slab's 3 methods with dispersion span 0.30 eV, or 12% of r²SCAN+rVV10's value.", "zero_point_term_to_add_eV": {"r²SCAN+rVV10": -0.08}}, {"quantity": "reverse barrier", "definition": "The energy of the saddle less that of the path's end.", "eV": {"r²SCAN+rVV10": 0.39, "HSE06-D3(BJ)": 0.42, "rev-vdW-DF2": 0.48, "RPBE": 0.6}, "agreement": "The slab's 3 methods with dispersion span 0.09 eV, or 23% of r²SCAN+rVV10's value.", "zero_point_term_to_add_eV": {"r²SCAN+rVV10": -0.11}}, {"quantity": "reaction energy", "definition": "The energy of the products apart less that of the surface before the step. It's negative where the step releases energy. The surface after is the lowest of 2 relaxed forms.", "eV": {"r²SCAN+rVV10": 2.1, "HSE06-D3(BJ)": 2.27, "rev-vdW-DF2": 1.92, "RPBE": 1.4}, "agreement": "The slab's 3 methods with dispersion agree on the sign, and span 0.35 eV, or 17% of r²SCAN+rVV10's value. RPBE, without dispersion, has the same sign as r²SCAN+rVV10.", "zero_point_term_to_add_eV": {"r²SCAN+rVV10": 0.01}}, {"quantity": "reaction energy before anything leaves", "definition": "The energy of the path's end less that of the surface before the step.", "eV": {"r²SCAN+rVV10": 2.14, "HSE06-D3(BJ)": 2.2, "rev-vdW-DF2": 1.84, "RPBE": 1.75}, "agreement": "The slab's 3 methods with dispersion agree on the sign, and span 0.36 eV, or 17% of r²SCAN+rVV10's value. RPBE, without dispersion, has the same sign as r²SCAN+rVV10.", "zero_point_term_to_add_eV": {"r²SCAN+rVV10": 0.03}}, {"quantity": "desorption energy of what leaves", "definition": "The energy of the products apart less that of the path's end. It includes the surface's relaxation afterwards, and no barrier to it was searched for.", "eV": {"r²SCAN+rVV10": -0.04, "HSE06-D3(BJ)": 0.07, "rev-vdW-DF2": 0.08, "RPBE": -0.35}, "agreement": "The slab's 3 methods with dispersion disagree on the sign, and span 0.12 eV. RPBE, without dispersion, has the same sign as r²SCAN+rVV10.", "zero_point_term_to_add_eV": {"r²SCAN+rVV10": -0.02}}], "rate_constants": {"about": "log₁₀ of rates in s⁻¹ over one saddle at one site, by harmonic transition-state theory. Each takes its method's energies, and r²SCAN+rVV10's quantum vibrations of the atoms that the zero-point terms cover, with those under 50 cm⁻¹ raised to that. The spread is that of the methods with dispersion. It isn't the whole error, since tunnelling, other paths, anharmonic motion and the other atoms' entropy are left out. None is given where a barrier is too low for the theory, or from a molecule that the method binds by under 3kT. They haven't been checked against measurements, and aren't rates of growth or etching.", "tables": [{"of": "From the surface before the step over the saddle.", "rates": [{"celsius": 700, "log10_per_second": {"r²SCAN+rVV10": 0.1, "HSE06-D3(BJ)": -0.3, "rev-vdW-DF2": 1.2, "RPBE": 1.1}, "spread_in_decades": 1.5}, {"celsius": 900, "log10_per_second": {"r²SCAN+rVV10": 2.3, "HSE06-D3(BJ)": 1.9, "rev-vdW-DF2": 3.2, "RPBE": 3.1}, "spread_in_decades": 1.3}, {"celsius": 1100, "log10_per_second": {"r²SCAN+rVV10": 3.9, "HSE06-D3(BJ)": 3.6, "rev-vdW-DF2": 4.7, "RPBE": 4.5}, "spread_in_decades": 1.1}]}]}, "states": {"about": "All of these are r²SCAN+rVV10's, unless a key names another method. An atom's number is its place in the cell, and a bonded neighbour is any atom within about 1.3 times the sum of the covalent radii, which at a saddle can be a mere contact. Energies count from the surface before the step, with any arriving gas far away. An imaginary wavenumber is from DFT's curvature along a direction that the optimiser's model gave, so its size is a lower limit. Stiff vibrations are the harmonic ones above 1300 cm⁻¹, of the atoms around the reacting bonds alone. Atoms' moments are Hirshfeld's. A slab's gap and edges are those of the whole thin slab at its k-points, surface states and underside included, so they aren't the material's own. Those points omit Γ, so they can overstate even the slab's gap, and serve only to compare states. Where a molecule has no bound empty level, its LUMO is a state of its box. The dipole is the whole cell's, and is positive where its positive end is on top.", "in_order": [{"state": "the surface before the step", "is": "a minimum", "energy_eV": 0.0, "lengths_Å": {"C126–H125": 3.21, "Ga6–C126": 1.96, "Ga3–H125": 1.55}, "stiff_vibrations_per_cm": [1445, 1451, 1996, 3037, 3105, 3138], "bonded_neighbours_Å": {"Ga3": "H125 1.55, N17 1.93, N15 1.94, N13 1.94", "Ga6": "N17 1.94, N20 1.95, N16 1.95, C126 1.96", "H125": "Ga3 1.55", "C126": "H129 1.09, H128 1.09, H127 1.09, Ga6 1.96"}, "bader_charges_e": {"Ga3": 1.49, "Ga6": 1.54, "H125": -0.37, "C126": -0.42}, "gap_eV": {"r²SCAN+rVV10": 3.05, "HSE06-D3(BJ)": 3.98}, "band_edges_from_the_vacuum_eV": {"r²SCAN+rVV10": {"highest_filled": -6.63, "lowest_empty": -3.58}, "HSE06-D3(BJ)": {"highest_filled": -7.17, "lowest_empty": -3.19}}, "dipole_e_Å": 0.88}, {"state": "the path's start", "is": "a minimum", "energy_eV": 0.0, "lengths_Å": {"C126–H125": 3.08, "Ga6–C126": 1.96, "Ga3–H125": 1.55}}, {"state": "the saddle", "is": "a saddle", "energy_eV": 2.53, "lengths_Å": {"C126–H125": 1.32, "Ga6–C126": 2.2, "Ga3–H125": 1.99}, "angles_deg": {"Ga6–C126–H125": 68, "Ga3–H125–C126": 169}, "imaginary_wavenumber_per_cm": 978, "stiff_vibrations_per_cm": [1435, 1468, 1479, 2857, 3072, 3147], "bonded_neighbours_Å": {"Ga3": "H125 1.99, N15 2.04, N13 2.04, N17 2.04", "Ga6": "N17 1.87, N16 1.90, N20 1.91, C126 2.20", "H125": "C126 1.32, Ga3 1.99", "C126": "H129 1.09, H127 1.09, H128 1.11, H125 1.32, Ga6 2.20"}, "bader_charges_e": {"Ga3": 0.84, "Ga6": 1.64, "H125": 0.09, "C126": -0.42}, "gap_eV": {"r²SCAN+rVV10": 1.47, "HSE06-D3(BJ)": 2.05}, "dipole_e_Å": 1.04}, {"state": "the path's end", "is": "a minimum", "energy_eV": 2.14, "lengths_Å": {"C126–H125": 1.1, "Ga6–C126": 2.81, "Ga3–H125": 2.72}, "stiff_vibrations_per_cm": [1311, 1361, 1534, 1544, 2906, 3044, 3109, 3164], "bonded_neighbours_Å": {"Ga3": "N15 2.08, N13 2.09, N17 2.11", "Ga6": "N17 1.83, N16 1.86, N20 1.87", "H125": "C126 1.10", "C126": "H127 1.09, H129 1.09, H128 1.09, H125 1.10"}, "bader_charges_e": {"Ga3": 0.67, "Ga6": 1.63, "H125": 0.0, "C126": -0.08}, "gap_eV": {"r²SCAN+rVV10": 1.17, "HSE06-D3(BJ)": 1.71}, "dipole_e_Å": 0.98}, {"state": "the surface after the step", "is": "a minimum", "bonded_neighbours_Å": {"Ga3": "N17 1.93, N13 1.95, N15 1.97", "Ga6": "N17 1.93, N16 1.95, N20 1.97"}, "bader_charges_e": {"Ga3": 1.13, "Ga6": 1.13}, "moments_muB": {"cell": 0.0, "Ga3": -0.49, "Ga6": 0.49}, "gap_eV": {"r²SCAN+rVV10": 1.49, "HSE06-D3(BJ)": 1.96}, "band_edges_from_the_vacuum_eV": {"r²SCAN+rVV10": {"highest_filled": -5.34, "lowest_empty": -3.85}, "HSE06-D3(BJ)": {"highest_filled": -5.51, "lowest_empty": -3.55}}, "dipole_e_Å": 0.84}, {"state": "the leaving gas", "is": "a molecule of CH₄", "lengths_Å": {"C126–H125": 1.09}, "bonded_neighbours_Å": {"H125": "C126 1.09", "C126": "H129 1.09, H127 1.09, H125 1.09, H128 1.09"}, "bader_charges_e": {"H125": 0.0, "C126": 0.02}, "homo_lumo_gap_eV": {"r²SCAN+rVV10": 9.74, "HSE06-D3(BJ)": 10.18}}]}, "structures": {"about": "Positions in Å of the reacting groups and the atoms that hold them, with the vacuum along +z. The slab is periodic in its plane, so two bonded atoms may be printed a cell apart. The minima and saddles are r²SCAN+rVV10's.", "the path's start": "Ga3 0.89 1.56 16.64; Ga6 3.54 3.07 16.69; N13 1.74 0.00 15.85; N15 -0.87 1.51 15.84; N16 4.47 1.57 15.84; N17 1.78 3.08 15.86; N20 4.47 4.58 15.87; H125 0.84 1.53 18.19; C126 3.55 2.94 18.64; H127 3.57 1.89 18.95; H128 4.43 3.42 19.07; H129 2.65 3.39 19.07", "the saddle": "Ga3 0.94 1.57 16.88; Ga6 3.49 3.06 16.48; N13 1.72 0.00 15.83; N15 -0.84 1.50 15.88; N16 4.47 1.56 15.86; N17 1.75 3.10 15.79; N20 4.47 4.59 15.89; H125 2.37 2.26 18.08; C126 3.39 2.86 18.67; H127 3.76 1.98 19.19; H128 4.30 3.48 18.53; H129 2.75 3.46 19.32", "the path's end": "Ga3 0.90 1.54 16.99; Ga6 3.51 3.08 16.30; N13 1.72 0.00 15.84; N15 -0.85 1.49 15.86; N16 4.48 1.55 15.87; N17 1.73 3.10 15.84; N20 4.49 4.61 15.88; H125 2.80 2.66 18.56; C126 3.60 3.18 19.11; H127 4.13 2.45 19.71; H128 4.36 3.69 18.49; H129 3.12 3.94 19.73"}, "run_times": ["relaxations with the learned potential PET-MAD and D3(BJ) (129 atoms): 46 s on 8 vCPUs (AMD EPYC).", "search for the step's paths with the learned potential PET-MAD and D3(BJ) (129 atoms): 821 s on 16 vCPUs (Intel Xeon).", "r²SCAN+rVV10 relaxation in our DFT code, with the learned potential PET-MAD choosing the steps, 5 runs (124 to 129 atoms): 231 to 1,206 s each on 16 vCPUs (AMD EPYC, AMD EPYC 9755, Intel Xeon).", "r²SCAN+rVV10 single point in our DFT code, with a search for lower electronic states, 9 runs (124 to 129 atoms): 330 to 1,229 s each on 16 vCPUs (AMD EPYC, AMD EPYC 9755, Intel Xeon).", "r²SCAN+rVV10 search for saddles and their ends in our DFT code, with the learned potential PET-MAD choosing the steps (129 atoms): 4,622 s on 16 vCPUs (Intel Xeon).", "r²SCAN+rVV10 relaxation of a molecule in our DFT code, with the learned potential PET-MAD choosing the steps (5 atoms): 37 s on 8 vCPUs (Intel Xeon).", "r²SCAN+rVV10 single point of a molecule in our DFT code, with a search for lower electronic states (5 atoms): 37 s on 8 vCPUs (Intel Xeon).", "rev-vdW-DF2 single point of a molecule in our DFT code, with a search for lower electronic states (5 atoms): 30 s on 8 vCPUs (Intel Xeon).", "RPBE single point of a molecule in our DFT code, with a search for lower electronic states (5 atoms): 17 s on 8 vCPUs (Intel Xeon).", "HSE06-D3(BJ) single point of a molecule in our DFT code, with a search for lower electronic states (5 atoms): 30 s on 8 vCPUs (Intel Xeon).", "rev-vdW-DF2 single point in our DFT code, with a search for lower electronic states (129 atoms): 249 s on 16 vCPUs (Intel Xeon).", "RPBE single point in our DFT code, with a search for lower electronic states (129 atoms): 170 s on 16 vCPUs (Intel Xeon).", "HSE06-D3(BJ) single point in our DFT code, with a search for lower electronic states (129 atoms): 1,221 s on 16 vCPUs (Intel Xeon).", "rev-vdW-DF2 single points on 3 structures in our DFT code, with a search for lower electronic states (129 atoms): 516 s on 16 vCPUs (AMD EPYC 9R45).", "RPBE single points on 3 structures in our DFT code, with a search for lower electronic states (129 atoms): 805 s on 16 vCPUs (Intel Xeon).", "HSE06-D3(BJ) single points on 3 structures in our DFT code, with a search for lower electronic states (129 atoms): 1,528 s on 32 vCPUs (AMD EPYC).", "r²SCAN+rVV10 force constants by finite differences in our DFT code, 4 runs (124 to 129 atoms): 1,037 to 3,197 s each on 16 vCPUs (AMD EPYC, AMD EPYC 9R45, Intel Xeon).", "r²SCAN+rVV10 force constants by finite differences in our DFT code (5 atoms): 119 s on 8 vCPUs (Intel Xeon)."]}